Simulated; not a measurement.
{"formula": "K2EuTa2O7", "space_group": "I4/mmm", "property": "band gap", "method": {"name": "HSE06, without phonons or spin–orbit coupling", "program": "our DFT code", "known_error": "In our tests on three rock-salt chalcogenides of divalent europium, HSE06's gap was 1 to 1.5 eV narrower than the measured one, and we have no test on its other compounds."}, "notes": ["Whether the gap is direct is judged in the zone of the magnetic cell, which is twice as large as the crystal's primitive cell and folds its bands.", "With divalent europium this gap depends on the code: VASP's is usually about 0.3 eV narrower than our DFT code's.", "HSE06 with spin–orbit coupling isn't set up here for magnets.", "Spin–orbit coupling, which is left out, may change this gap.", "The remaining notes are on the crystal's structure and ground state.", "r²SCAN can make the volume of a compound of divalent Eu 5% too small.", "r²SCAN can choose the wrong magnetic order in a metal."], "caution": "The crystal's structure or ground state is in some doubt; see the notes after the results.", "structure": {"cell": {"a": 3.977, "c": 21.747}, "sites": [["K", "4e", 0, 0, 0.1931], ["Eu", "2a", 0, 0, 0], ["Ta", "4e", 0, 0, 0.4035], ["O", "2b", 0, 0, 0.5], ["O", "4e", 0, 0, 0.3183], ["O", "8g", 0, 0.5, 0.0865]], "relaxed_in": "r²SCAN", "starting_structure": "a calculated one, made by putting other elements into a structure from the Materials Project or the Crystallography Open Database and relaxing it with the learned potential PET-OMat"}, "values": {"band_gap_eV": 0.66, "gap_type": "indirect", "least_direct_gap_eV": 0.7, "band_gap_with_spin_orbit_eV": null}, "ground_state": {"method": "r²SCAN", "program": "our DFT code", "energy_above_hull_meV_per_atom": 0, "band_gap_eV": 0.0, "band_gap_with_spin_orbit_eV": 0.0, "magnetic_order": "antiferromagnetic", "kind_of_order_is_decided_in_this_method": false}, "notes_on_the_results": {"notes": ["The structure was relaxed as a metal's, since r²SCAN leaves it no gap.", "The remaining notes are on the crystal's structure and ground state.", "The magnetic order is undecided, since the lowest states are too close to rank with confidence.", "r²SCAN puts europium's filled 4f states too high, which often closes a gap. In that functional the crystal's electrons nearly fill whole bands, so the real one may well be a semiconductor.", "Spin–orbit coupling takes the ground state's density of states at the Fermi level from 0.21 to 0.00 per eV per atom."]}, "run_times": {"this_property": ["Our DFT code, HSE06 single point with band energies, 4 runs (24 atoms, 60 k-points, spin-polarised): from 2.1 min (bands at 4 k-points) to 2.8 min (bands at 10 k-points) on 16 vCPUs (Intel Xeon), summing to 9.8 min.", "Our DFT code, PBEsol+U single point (24 atoms, 15 k-points, spin-polarised): 14 s on 4 vCPUs (Intel Xeon).", "Our DFT code, HSE06 single point (24 atoms, 60 k-points, spin-polarised): 95 s on 16 vCPUs (Intel Xeon).", "Together these used 3.0 vCPU-hours."]}}